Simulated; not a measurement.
{"step": "CH3CH(CH3)CH3* → CH3CH(CH2)CH3* + H*", "covered_by": "Al(CH3)*, 6 in the cell, or 4.4 a nm²", "abbreviations": {"CH3CH(CH2)CH3": "isobutyl, C4H9"}, "face": "γ-TiAl(110)", "about": "Part of a network of reactions for the thermal atomic layer deposition of TiAl on itself. The slab was cut from the crystal at rev-vdW-DF2's lattice (a = 2.808, c = 4.064 Å), and is 8.4 Å thick, with its lowest 57% of atoms held and Al outermost. Its indices are those of the usual four-atom cell, whose a is √2 times that one. In rev-vdW-DF2 it had the lowest surface energy, by only 1 to 3%, of 8 endings of 5 low-index faces that aren't polar, each in its smallest cell, at chemical potentials midway between those of the film's equilibria with its two neighbouring solids. In rev-vdW-DF2's tests of this slab with Cl, CO and an adatom, a finer k-mesh than the energies' moved an energy of adsorption by up to 0.02 eV (1.3%), a wider cell (where the site was the same) by 0.02 eV (1.4%), and more held layers by 0.09 eV (6.0%), where the percentages are of those energies' mean size. The film is taken to be this form of the crystal, though it may grow in another, or be amorphous. The clean slab has no moment in rev-vdW-DF2, but r²SCAN+rVV10 has a magnetic state that is 5 meV an atom lower, which isn't used.", "method": "Plane-wave PAW DFT in our DFT code. rev-vdW-DF2 made the structures and vibrations, from starts that learned potentials proposed, and r²SCAN+rVV10, optB88-vdW and RPBE are single points on those structures. optB88-vdW is close kin to rev-vdW-DF2, so their agreement shows little. RPBE has no dispersion, so it binds large fragments too weakly, to the slab and to each other. A star marks what is adsorbed. Energies are electronic, with no zero-point energy unless they say so. PET-MAD ran with D3 dispersion. The slab is Al48Ti36, with its lowest 48 atoms held, in a cell of 1.37 nm² by 27.5 Å, with a dipole correction. Its k-mesh is 2×2 shifted for structures and 3×3 for energies, which are extrapolated from a Gaussian smearing of 0.2 eV. Each energy had a search for lower electronic states. rev-vdW-DF2's also tested for a magnet, and the other methods have spin only where it found one. In a bond or a structure the slab's atoms are marked (s) and the layer's (l), and z is from the slab's highest atom under the layer alone. Atoms count as bonded within 1.22 times the sum of their covalent radii plus 0.1 Å, and hollows of different stacking aren't told apart. Wavenumbers are with the slab held still, so by the reduced mass the stretch of a bond to one of its atoms is too low, by up to about half where that atom is much the lighter. The layer is held still too, so the stretch of a heavy atom's bond to one of its light atoms can be several times too low. The layer's copies are spectators, and whatever the equation names is added to them. Every structure has that same count, which stay whole on the slab but are arranged anew, and its energy is taken against the layer alone, as its own search arranged it, which needn't be the lowest way. What is added can squeeze the spectators into the rest of a small cell, which can cost more than on a wide face at this coverage. Only a metal atom that is added, bare or in a complex, may bond to spectators, and not if one of its ligands is their like. Any other bond to one counts as another species, and so as another step. Whether such a layer would form, or last at a process's temperature, isn't tested here. Each reactant and product is at its lowest found, in a cell of its own with the whole layer.", "the_layer_alone_in_rev-vdW-DF2": {"copies_by_their_bonds": {"Al to 4 Al and 1 Ti": 6}}, "search": "The learned potential PET-MAD began 18 scans and 40 guesses with the bonds half made, tried tops in 112 further arrangements of the spectators, and refined the lowest. DFT tried 3 of its lowest paths, and a lower one may exist. Moves between sites, of the spectators too, are taken to be faster than the step.", "known_errors": ["Against 15 barriers of small molecules on Ru, Rh, Ir and NiAl, derived from measurements (three are those of functionals that match molecular beams, one of them RPBE), the mean absolute error was 0.41 eV (46% of the mean size) in rev-vdW-DF2, 0.50 (55%) in r²SCAN+rVV10, 0.35 (39%) in optB88-vdW and 0.16 (18%) in RPBE. On average rev-vdW-DF2 put the 7 from the gas 0.56 eV (77%) too low, the 5 splittings on the surface 0.29 eV (31%) too low and the 3 recombinations 0.28 eV (22%) too high. In rev-vdW-DF2, 29 differences between them of over 0.2 eV (0.87 on average) were 58% off, and 86% had the right sign. So rev-vdW-DF2 missed our pass mark (0.2 eV and 25%, with differences under 50% off and 85% right in sign). RPBE met it. Trends between faces are barely tested. No measured case had a halogen, a precursor or a large ligand, or was on Mo or a silicide.", "That check is of clean faces. Among spectators only two values were checked, water's binding among O on Ru and CO's barrier to burning among O on Rh (with 0.44 of a layer, against the measured 0.5), and the mean absolute error was 0.18 eV (20% of the mean size) in rev-vdW-DF2, 0.33 (37%) in r²SCAN+rVV10, 0.18 (21%) in optB88-vdW and 0.27 (30%) in RPBE. These are too few for a pass.", "A lower arrangement may exist. A fragment that is no step's reactant has seldom had such a start.", "Of 161 random states and tops on covered faces, a search twice as long from another seed found one lower by over 0.1 eV for 29 (18%), by 1.12 eV at most, and only a higher one for 25. It found one for 1 of the 2 that had none.", "In 14 random cases with no spin in the narrower cells, VASP's r²SCAN+rVV10 gave the saddles' heights over their two ends within 0.008 eV of this program's on average (1.0% of their mean size), and 0.04 eV at worst."], "outcome": "The top is a saddle that was converged on DFT's forces, with a negative curvature along its mode. DFT relaxations from its two sides gave the structures before and after it. Those could stop at 0.05 eV/Å, so either may be a shelf and no true minimum.", "top_above_the_reactants_eV": {"covered": {"rev-vdW-DF2": 1.76, "r²SCAN+rVV10": 1.85, "optB88-vdW": 1.8, "RPBE": 2.2, "range": "0.44 eV, 23% of their mean size (0.09 eV without RPBE)"}, "clean": {"rev-vdW-DF2": 1.55, "r²SCAN+rVV10": 1.58, "optB88-vdW": 1.62, "RPBE": 1.82}}, "top_above_the_free_molecule_eV": {"covered": {"rev-vdW-DF2": 1.43, "r²SCAN+rVV10": 1.54, "optB88-vdW": 1.32, "RPBE": 2.64, "range": "1.32 eV, 76% of their mean size (0.22 eV without RPBE)", "signs": "agree"}, "clean": {"rev-vdW-DF2": 1.22, "r²SCAN+rVV10": 1.27, "optB88-vdW": 1.21, "RPBE": 1.97}}, "top_above_the_products_eV": {"covered": {"rev-vdW-DF2": 0.91, "r²SCAN+rVV10": 0.9, "optB88-vdW": 0.94, "RPBE": 0.93, "range": "0.04 eV, 4% of their mean size (0.04 eV without RPBE)"}, "clean": {"rev-vdW-DF2": 1.33, "r²SCAN+rVV10": 1.35, "optB88-vdW": 1.4, "RPBE": 1.39}}, "reaction_energy_eV": {"covered": {"rev-vdW-DF2": 0.84, "r²SCAN+rVV10": 0.95, "optB88-vdW": 0.85, "RPBE": 1.28, "range": "0.44 eV, 45% of their mean size (0.11 eV without RPBE)", "signs": "agree"}, "clean": {"rev-vdW-DF2": 0.22, "r²SCAN+rVV10": 0.24, "optB88-vdW": 0.22, "RPBE": 0.43}}, "rise_of_the_top_from_the_clean_face_eV": {"rev-vdW-DF2": 0.2, "r²SCAN+rVV10": 0.27, "optB88-vdW": 0.11, "RPBE": 0.68, "range": "0.57 eV, 181% of their mean size (0.16 eV without RPBE)", "signs": "agree"}, "rates": {"about": "By transition-state theory, at kT/h over the highest in free energy of the top and the two sides, with no tunnelling, diffusion or count of equivalent paths. Where two fragments meet, a constant is per site, and is to be multiplied by both coverages. The adsorbate's atoms vibrate harmonically on a rigid slab, with imaginary modes and those under 50 cm⁻¹ raised to that, which understates the entropy of what is loosely bound. They leave out the layer's own vibrations and the entropy of its arrangements.", "°C": [200, 300, 400], "forward": {"rev-vdW-DF2_zero_point_change_to_the_top_eV": -0.19, "rev-vdW-DF2_prefactor_over_the_top_at_300_°C_per_s": "4.0e+11", "log10_rate_constant_per_s": {"rev-vdW-DF2": [-5.1, -2.2, -0.1], "r²SCAN+rVV10": [-6.1, -3.0, -0.8], "optB88-vdW": [-5.6, -2.5, -0.4], "RPBE": [-9.9, -6.1, -3.4], "range": [4.8, 3.9, 3.3], "range_without_RPBE": [1.0, 0.8, 0.7]}}, "backward": {"rev-vdW-DF2_zero_point_change_to_the_top_eV": -0.04, "rev-vdW-DF2_prefactor_over_the_top_at_300_°C_per_s": "1.2e+13", "log10_rate_constant_per_s": {"rev-vdW-DF2": [3.8, 5.4, 6.6], "r²SCAN+rVV10": [3.8, 5.5, 6.7], "optB88-vdW": [3.4, 5.2, 6.4], "RPBE": [3.6, 5.3, 6.5], "range": [0.4, 0.3, 0.3], "range_without_RPBE": [0.4, 0.3, 0.3]}}, "from_the_gas": {"about": "Of an ideal gas that is trapped at every collision, and then either leaves or takes this step, on 15 sites a nm². It assumes a free way to where the path begins, which may be a ready hole in the layer, so the real chance may be orders of magnitude lower.", "collisions_per_site_and_s_at_10_Pa": [11000.0, 9600.0, 8900.0], "log10_chance_per_collision_if_the_way_in_is_free": {"rev-vdW-DF2": [-17.7, -15.1, -13.3], "r²SCAN+rVV10": [-18.9, -16.1, -14.2], "optB88-vdW": [-16.6, -14.2, -12.5], "RPBE": [-30.6, -25.8, -22.4], "range": [14.0, 11.6, 9.9], "range_without_RPBE": [2.3, 1.9, 1.7]}}}, "in_rev-vdW-DF2": {"apart": {"CH3CH(CH3)CH3*": "it lies clear of the slab", "CH3CH(CH2)CH3*": "C to 1 Al", "H*": "H to 1 Al and 2 Ti"}, "along_the_path": {"before": {"eV_against_the_top_on_the_structures_mesh": -1.75, "parting_C11–H12_Å": 1.1, "bonded": "it lies clear of the slab"}, "top": {"eV_against_the_top_on_the_structures_mesh": 0.0, "parting_C11–H12_Å": 1.6, "bonded": "C to 1 Al; H to 2 Al"}, "after": {"eV_against_the_top_on_the_structures_mesh": -1.09, "parting_C11–H12_Å": 2.54, "bonded": "C to 1 Al; H to 2 Al and 1 Ti"}}, "at_the_top": {"bonds_to_the_slab_Å": {"C11–Al(s)": [2.29], "H12–Al(s)": [1.76, 1.93]}, "own_bonds_Å": {"C1–C5": 1.53, "C5–C7": 1.53, "C5–C11": 1.53}, "bader_charge_e": -0.99, "bader_charges_e": {"C1": 0.03, "C5": 0.08, "C7": 0.0, "C11": -0.42}, "work_function_eV": {"the_layer_alone": 4.02, "with_it": 3.96}, "wavenumbers_cm-1": "1132i 57 73 100 133 181 222 240 276 359 395 418 512 771 804 898 926 938 963 1024 1119 1149 1185 1288 1308 1341 1361 1366 1381 1427 1435 1445 1449 2834 2893 2915 2928 2957 2983 2989 3001 3003", "to_the_nearest_spectators_Å": ["H13–Al(l) 2.94", "H8–H(l) 3.13", "H10–H(l) 3.19"], "structure_Å": "C1 0.00 0.00 4.80; H2 0.46 0.77 5.44; H3 0.20 -0.98 5.26; H4 -1.09 0.16 4.81; C5 0.56 0.06 3.38; H6 0.35 1.07 2.97; C7 2.08 -0.14 3.38; H8 2.34 -1.13 3.79; H9 2.50 -0.07 2.36; H10 2.58 0.62 4.00; C11 -0.14 -0.96 2.47; H12 0.07 -0.01 1.20; H13 0.11 -1.98 2.82; H14 -1.24 -0.83 2.53; Al(s) 0.14 -1.50 0.27; Al(s) 0.16 1.50 0.00; Al(l) 2.22 -3.36 1.31; H(l) 5.38 -1.85 3.64; H(l) 5.49 1.86 3.63"}}, "notes": ["In RPBE the reactant lies above the free molecule at this structure, so barriers and rates from that state mean little there."], "run_times": ["a search for a fragment's layers with the learned potential PET-MAD (204 atoms): 15,503 s on 16 vCPUs (AMD EPYC).", "anneals by molecular dynamics, and relaxations with a learned potential, and not DFT (114 atoms): 126 s on one shared H100.", "relaxations with a learned potential, and not DFT (114 atoms): 1 s on one shared H100.", "rev-vdW-DF2 relaxation of a slab in our DFT code, 5 runs (114 atoms): 214 to 281 s each on 16 vCPUs (AMD EPYC).", "rev-vdW-DF2 single point on a slab in our DFT code, with a search for lower electronic states, 3 runs (114 to 128 atoms): 63 to 551 s each on 16 vCPUs (AMD EPYC, Intel Xeon).", "a search for a fragment's poses with the learned potential PET-MAD (98 atoms): 537 s on 16 vCPUs (AMD EPYC).", "a search for a step's saddles with the learned potential PET-MAD, 2 runs (98 to 128 atoms): 1,432 to 3,796 s each on 16 vCPUs (AMD EPYC).", "a search for a fragment's poses among spectators with the learned potential PET-MAD (128 atoms): 947 s on 16 vCPUs (AMD EPYC).", "rev-vdW-DF2 search for a saddle and its ends in our DFT code, with the learned potential PET-MAD choosing the steps (128 atoms): 2,367 s on 16 vCPUs (Intel Xeon).", "r²SCAN+rVV10 single point on a slab in our DFT code, with a search for lower electronic states, 2 runs (114 to 128 atoms): 249 to 459 s each on 16 vCPUs (AMD EPYC, Intel Xeon).", "optB88-vdW single point on a slab in our DFT code, with a search for lower electronic states, 2 runs (114 to 128 atoms): 60 to 85 s each on 16 vCPUs (AMD EPYC).", "RPBE single point on a slab in our DFT code, with a search for lower electronic states, 2 runs (114 to 128 atoms): 64 to 66 s each on 16 vCPUs (AMD EPYC, Intel Xeon).", "rev-vdW-DF2 force constants of an adsorbate by finite differences in our DFT code, 3 runs (128 atoms): 308 to 907 s each on 16 vCPUs (AMD EPYC, Intel Xeon)."]}